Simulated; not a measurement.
{"formula": "AuIn", "space_group": "P6_3/mmc", "property": "optical response and colour of a metal", "method": {"name": "r²SCAN", "program": "dft", "known_error": "In our tests on 21 metals, its reflectance near 633 nm missed the measured one by 4 percentage points in the median, but by 19 to 28 in copper, TiN and AuAl₂, and in an earlier test by 38 in VN."}, "notes": ["The spectrum is that of independent particles, without local fields or spin–orbit coupling. The free electrons' damping isn't calculated, but taken as 0.1 eV. The transitions between bands are smeared by 0.1 eV, and their lifetimes, which would smooth peaks and dips, are left out.", "A reflectance is a flat surface's at normal incidence, and the colour is that of its mirror reflection in daylight. They and ε are means over polarisations. The film is free-standing and has that mean ε, and the sunlight is AM1.5G. The sphere is far smaller than the wavelength, and a value for a range is a mean over photon energy.", "r²SCAN puts the filled d bands of Au too high, so any transitions from them begin too low, in a true metal by some tenths of an eV.", "The lowest plasmon is taken as the first energy at which ε₁ rises through zero with an ε₂ under 2, or under 5 if that zero is sharp. The strongest peak of energy loss can lie far higher. Over 8 eV ε₁ often grazes zero, so the plasmon can be many eV wide, and another zero could have counted. Its energy hasn't been tested against measurement."], "structure": {"cell": {"a": 4.28, "c": 5.634}, "sites": [["Au", "2a", 0, 0, 0], ["In", "2c", "1/3", "2/3", 0.25]], "relaxed_in": "r²SCAN", "starting_structure": "a calculated one, made by putting other elements into a structure from the Materials Project or the Crystallography Open Database and relaxing it with the learned potential PET-OMat"}, "values": {"unscreened_plasma_energy_of_free_electrons_eV": 7.92, "least_unscreened_plasma_energy_over_polarisations_eV": 7.57, "polarisation_of_plasmon_and_onset": "none, as they are those of the mean ε", "lowest_plasmon_eV": 9.17, "interband_onset_eV": null, "reflectance_percent": {"450 nm": 77, "550 nm": 76, "633 nm": 78, "650 nm": 77}, "permittivity_at_633_nm": {"ε1": -23, "ε2": 21}, "interband_ε2": {"0.5 eV": 42, "0.75 eV": 43, "1 eV": 27, "1.25 eV": 19, "1.5 eV": 22, "2 eV": 18, "3 eV": 6.3, "5 eV": 3.3}, "plasmonic_quality_−ε1/ε2_at_633_nm": 1.1, "colour_CIELAB": {"L*": 90, "a*": 0, "b*": 0, "C*": 0}, "sunlight_absorbed_by_an_opaque_piece_percent": 21, "daylight_through_a_10_nm_film_percent": 21, "width_of_hyperbolic_range_eV": 0.0, "absorption_of_a_small_sphere_in_water_um2_per_um3": {"400 to 700 nm": 12, "700 to 1350 nm": 3.4}, "mean_interband_ε2_from_800_to_2500_nm": 30}, "ground_state": {"method": "r²SCAN", "program": "dft", "energy_above_hull_meV_per_atom": 0, "magnetic_order": "none"}, "notes_on_the_results": {"notes": ["The free electrons' plasma energy is 7.92 eV (8.1 across c and 7.6 along c). With the transitions between bands, the lowest plasmon lies at 9.17 eV, where the mean ε₁ rises through zero and ε₂, with the free electrons' part, is 1.6.", "Up to 8 eV, the mean ε₂ of the transitions between bands has local peaks of 42 at 0.6 eV and 27 at 1.7 eV. It is already over 1 at 0.3 eV, the lowest energy that is looked at, so no onset is given. A clear window, in which it stays under 1 just above the plasmon, is looked for only where the plasmon lies under 5 eV.", "At 633 nm, by axis, ε is −27 + 20i across c and −15 + 22i along c. Depending on the polarisation, it reflects 81% across c and 70% along c, a contrast of 11 points.", "Between 0.5 and 5 eV, a small sphere of it in water absorbs with its most prominent peak at 4.58 eV, where its cross-section for each volume is 136 μm² per μm³ and ε is −2.7 + 2.9i for the polarisation that absorbs most. The sphere's plasmon needs ε₁ near −3.5 and a small ε₂."]}, "run_times": {"this_property": ["r²SCAN single point with independent-particle optics (4 atoms, 800 k-points, 60 bands, k·p interpolation between the k-points): 26 s on 4 vCPUs (Intel Xeon Platinum 8488C)."]}}